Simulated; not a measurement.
{"formula": "Ba8Au3Zn", "space_group": "R-3m", "property": "magnetic ground state among collinear orders", "method": {"name": "r²SCAN+rVV10", "program": "dft", "known_error": "On metals with no moment on V to Ni or in an f shell in our tests, it told rightly whether a magnet has a net moment or is an antiferromagnet in 4 of 7, gave moments to 7 of 18 that have no magnetic order, and made weak magnets' moments several times too large. Its competing phases and elements may have used any of our builds. Put on one zero, their energies agreed within 0.13 meV per atom in nine of ten, but about one magnetic run in fifty ended in another state."}, "notes": ["The moments are spins alone, and a site's is that within a sphere whose radius is about 0.4 of its atom's shortest bond.", "The values with spin–orbit coupling rest on a further run, with no atom moved and the spins started along c. All the others leave it out.", "The polarisation is averaged over about 0.1 eV.", "r²SCAN+rVV10 can give a metal moments that are too large, or that the real one lacks, and can choose the wrong order."], "caution": "Some of these results are doubtful; see the notes after them.", "structure": {"cell": {"a": 9.527, "c": 22.106}, "sites": [["Ba", "6c", 0, 0, 0.2481], ["Ba", "18h", 0.1629, 0.8371, 0.0864], ["Au", "9d", 0.5, 0, 0.5], ["Zn", "3b", 0, 0, 0.5]], "relaxed_in": "r²SCAN+rVV10", "starting_structure": "a calculated one from the Alexandria database"}, "values": {"magnetic_order": "ferromagnetic", "kind_of_order_is_decided_in_this_method": false, "net_moment_μB_per_formula_unit": 0.6, "magnetisation_T": 0.012, "site_moments_μB": {"Zn": -0.12}, "spin_polarisation_at_fermi_level_percent": 1, "with_spin_orbit": {"net_spin_moment_μB_per_formula_unit": 0.77}, "without_it_on_the_same_k_points": {"net_spin_moment_μB_per_formula_unit": 0.64}, "list_of_orders": [{"order": "parallel spins", "energy_meV_per_magnetic_atom": 0}, {"order": "no moments", "energy_meV_per_magnetic_atom": 90}]}, "ground_state": {"method": "r²SCAN+rVV10", "program": "dft", "energy_above_hull_meV_per_atom": 55}, "notes_on_the_results": {"notes": ["By their coarse meshes of k-points, the list's energies can be several meV off.", "The magnetic order is undecided, since no order with opposed spins was tried. The values are for parallel spins.", "This is the lowest state found from two collinear starts. The list's distances and energies, per Zn, are from rougher runs with fewer k-points, on the structure relaxed from parallel spins. With the two compared states relaxed and with the full k-points, the best other state lies 62 meV per Zn higher. Most of the moment lies outside the spheres of the atoms that count as magnetic, so these energies aren't couplings between those atoms' spins.", "Spin–orbit coupling takes the ground state's density of states at the Fermi level from 0.96 to 1.20 per eV per atom. So large a change may come from a sharp peak, and is then unreliable."]}}